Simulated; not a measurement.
{"formula": "RbZn2In2F7", "space_group": "R32", "property": "electric field gradients and quadrupole couplings", "method": {"name": "r²SCAN", "program": "dft", "known_error": "In our tests on 74 crystals, 83 quadrupole couplings of various elements lay typically 10% from the measured ones, and within 25% four times in five, though small ones can be far off."}, "notes": ["The gradients are for atoms at rest. Vzz is the tensor's principal value of largest size. A coupling is the size of eQVzz/h, for the isotope's tabulated quadrupole moment Q (Stone, IAEA, INDC(NDS)-0833, 2021). A site's number counts its element's sites in the structure's order.", "Spin–orbit coupling is left out, which can move the gradients at and beside In. In our tests it moved some heavy elements' by next to nothing, and Bi's in Bi₂Se₃ by over half.", "The remaining notes are on the crystal's structure and ground state.", "The gap of a halide in r²SCAN is typically 25 to 35% too narrow, by our tests."], "structure": {"cell": {"a": 5.866, "c": 23.754}, "sites": [["Rb", "3a", 0, 0, 0], ["Zn", "6c", 0, 0, 0.4186], ["In", "6c", 0, 0, 0.203], ["F", "3b", 0, 0, 0.5], ["F", "18f", 0.0135, 0.42, 0.934]], "relaxed_in": "r²SCAN", "starting_structure": "a calculated one from the Alexandria database"}, "values": {"sites": {"Rb": {"Vzz_1e21_V_per_m2": 1.3, "asymmetry": 0.0, "isotope": "87Rb", "quadrupole_coupling_size_MHz": 4.19, "highest_NQR_line_MHz": 2.09}, "Zn": {"Vzz_1e21_V_per_m2": 3.96, "asymmetry": 0.0, "isotope": "67Zn", "quadrupole_coupling_size_MHz": 11.7, "highest_NQR_line_MHz": 3.5}, "In": {"Vzz_1e21_V_per_m2": -12.3, "asymmetry": 0.0, "Vzz_axis": "along c", "isotope": "115In", "quadrupole_coupling_size_MHz": 230, "highest_NQR_line_MHz": 38.3}, "F1": {"Vzz_1e21_V_per_m2": 11.9, "asymmetry": 0.0}, "F2": {"Vzz_1e21_V_per_m2": 7.55, "asymmetry": 0.54}}}, "ground_state": {"method": "r²SCAN", "program": "dft", "energy_above_hull_meV_per_atom": 107, "magnetic_order": "none"}, "notes_on_the_results": {"notes": ["By Löwdin's projections, In's p orbital along the axis of Vzz holds 0.36 electrons, and the two across it 0.27 each on average. These counts move charge from anions to cations, so they compare only between sites with like neighbours, and to about 0.03 electron. In our tests an imbalance of under 0.2 electron followed the gradient poorly."]}, "run_times": {"this_property": ["r²SCAN single point with electric field gradients (12 atoms, 196 k-points): 26 s on 4 vCPUs (Intel Xeon).", "r²SCAN single point (12 atoms, 196 k-points): 43 s on 4 vCPUs (Intel Xeon).", "Together these used 4.6 vCPU-minutes."]}}